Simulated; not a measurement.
{"formula": "SiP2O7", "space_group": "Pa-3", "property": "the optical frequencies, with the atoms that move in each", "method": {"name": "lattice dynamics at Γ, starting from the crystal as relaxed in HSE06+D3", "program": "our DFT code", "run_in": "HSE06+D3", "as_run": ["Our DFT code calculated the vibrations at Γ by perturbation theory in HSE06+D3, for the relaxed crystal."], "in_general": "The harmonic frequencies at the zone centre of the primitive cell are calculated in the ground state's own method and magnetic order, for a metal or an insulator. They leave out the longitudinal shift, anharmonicity and the rest of the zone, so they can't show that a crystal is stable. Against 15 or more crystals' measurements, r²SCAN's and HSE06's highest frequency was typically 2 or 3% off, more if soft. Our DFT code gives the force constants, or VASP the forces on displaced atoms, from which our own scripts take them. The scripts impose the crystal's symmetry and the acoustic sum rule, and find the modes.", "caveats": ["This is the small average cell, with straight P–O–P links. The real cubic crystal has a cell 27 times as large, in which most are bent."]}, "notes": ["Our DFT code calculated the vibrations at Γ by perturbation theory in HSE06+D3, for the relaxed crystal."], "structure": {"cell": {"a": 7.628}, "sites": [["Si", "4a", 0, 0, 0], ["P", "8c", 0.3806, 0.3806, 0.3806], ["O", "4b", 0.5, 0.5, 0.5], ["O", "24d", 0.061, 0.6942, 0.397]], "relaxed_in": "HSE06+D3", "starting_structure": "a calculated one from the Materials Project"}, "values": {"lowest_optical_vibration_at_Γ_in_cm⁻¹": 96, "highest_vibration_at_Γ_without_the_longitudinal_shift_in_cm⁻¹": 1392}, "notes_on_the_results": {"notes": ["Optical vibrations at Γ in cm⁻¹, each with the element that has the largest share of its kinetic energy: 96 (×3, 99% O), 99 (×2, 83% O), 112 (76% O), 117 (×3, 84% O), 144 (×3, 92% O), 186 (69% O), 210 (×3, 72% O), 232 (×3, 95% O), 243 (×2, 86% O), 255 (92% O), 256 (×2, 65% O), 272 (×3, 80% O), 275 (×3, 89% O), 334 (×3, 59% O), 376 (×3, 83% O), 385 (×3, 55% O), 391 (×3, 86% O), 394 (97% O), 406 (×2, 92% O), 413 (×2, 62% O), 418 (×3, 89% O), 439 (×3, 87% O), 446 (×2, 91% O), 446 (×3, 79% O), 450 (×3, 58% O), 452 (50% O), 457 (×3, 65% O), 558 (×2, 58% O), 578 (×3, 69% O), 590 (×3, 51% O), 627 (54% Si), 647 (×3, 52% Si), 673 (×3, 43% Si), 686 (×2, 42% Si), 706 (×3, 40% Si), 719 (80% P), 738 (×3, 73% P), 1083 (×3, 81% O), 1084 (82% O), 1170 (×2, 64% O), 1174 (×3, 63% O), 1221 (×3, 87% O), 1229 (×3, 68% O), 1232 (×3, 92% O), 1233 (×2, 65% O), 1235 (96% O), 1247 (×3, 67% O), 1286 (91% O), 1392 (×3, 70% O). In a polar crystal these are the transverse frequencies.", "Each element's frequency in cm⁻¹, if one of its atoms moved in every primitive cell, all in step, with the other atoms held, as a root mean square over sites and directions: Si 549, P 787 and O 698. The root mean square of all the frequencies at Γ, with the three acoustic ones as zero, is 703 cm⁻¹."]}, "run_times": {"this_calculation": ["Our DFT code, HSE06+D3 DFPT Γ-point phonons with their ground state (40 atoms, 3×3×3 k-mesh): 5.4 min on 32 vCPUs (AMD EPYC)."]}}